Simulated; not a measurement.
{"formula": "HfMnCo4", "space_group": "F-43m", "property": "magnetic moments under pressure", "method": {"name": "r²SCAN, from cells of slightly less and more volume with the shape and atoms relaxed, at 0 K", "program": "dft", "known_error": "In our tests of r²SCAN on three strongly magnetic metals, the net moment's fall with pressure was within 12% of the measured one in two of them, but three times too small in YFe₂, and in 29 crystals whose d ln m/d ln V was 1 or more, another meta-GGA found no magnetic order in half, and typically differed by a factor of two in the rest."}, "notes": ["The values leave out spin–orbit coupling.", "The remaining notes are on the crystal's structure and ground state.", "r²SCAN can give a metal moments that are too large, or that the real one lacks, and can choose the wrong order."], "caution": "Some of these results are doubtful; see the notes after them.", "structure": {"cell": {"a": 6.754}, "sites": [["Hf", "4a", 0, 0, 0], ["Mn", "4c", 0.25, 0.25, 0.25], ["Co", "16e", 0.6247, 0.6247, 0.6247]], "relaxed_in": "r²SCAN", "starting_structure": "a calculated one from the Open Quantum Materials Database"}, "values": {"log_moment_slope_with_log_volume": 0.9, "hydrostatic_bulk_modulus_GPa": 173}, "ground_state": {"method": "r²SCAN", "program": "dft", "energy_above_hull_meV_per_atom": 0, "magnetic_order": "ferromagnetic"}, "notes_on_the_results": {"notes": ["With 2% less and more volume (steps of 0.02 in ln V), and the shape and atoms relaxed, in the same magnetic order, the pressure changes by +3.64 and −3.27 GPa, which is a bulk modulus of 173 GPa.", "The integral of the spin density's size, which is 1.98 μB per atom, changes by −1.77% when squeezed and by +1.85% when stretched, so d ln m/d ln V is 0.90. The net moment changes by −0.140 and +0.163 μB per formula unit.", "Its elastic constants didn't settle whether the structure is mechanically stable, and these results are for it with its symmetry kept."]}, "run_times": {"this_property": ["r²SCAN relaxation in a fixed cell, 3 runs (6 atoms, 11×11×11 k-mesh, spin-polarised): from 13 s (1 step) to 15 s (3 steps) on 16 vCPUs (AMD EPYC), summing to 43 s."]}}